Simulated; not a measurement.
{"formula": "Cs4RuO4", "space_group": "C2/m", "property": "magnetic ground state among collinear orders", "method": {"name": "r²SCAN+rVV10", "program": "dft", "known_error": "On insulators without a U in our tests, it told rightly whether a magnet has a net moment or is an antiferromagnet in 124 of 135, missed measured ordered moments by 0.4 μB on average, and gave an order to 9 of 22 that really have none. Its competing phases and elements may have used any of our builds. Put on one zero, their energies agreed within 0.13 meV per atom in nine of ten, but about one magnetic run in fifty ended in another state."}, "notes": ["The moments are spins alone, and a site's is that within a sphere whose radius is about 0.4 of its atom's shortest bond. That holds only a third to three quarters of a 4d or 5d ion's spin.", "Without a U, the gap in r²SCAN+rVV10 of a compound with moments on an open d shell can be several times too narrow."], "caution": "Some of these results are doubtful; see the notes after them.", "structure": {"cell": {"a": 10.26, "b": 6.649, "c": 6.573, "beta": 107.57}, "sites": [["Cs", "4i", 0.1888, 0, 0.5883], ["Cs", "4i", 0.3819, 0, 0.1579], ["Ru", "2a", 0, 0, 0], ["O", "8j", 0.1022, 0.2012, 0.184]], "relaxed_in": "r²SCAN+rVV10", "starting_structure": "a calculated one, made by putting other elements into a structure from the Materials Project or the Crystallography Open Database and relaxing it with the learned potential PET-OMat"}, "values": {"magnetic_order": "antiferromagnetic", "kind_of_order_is_decided_in_this_method": false, "net_moment_μB_per_formula_unit": 0.0, "site_moments_μB": {"Ru": [1.0, -1.0], "O": [0.13, -0.13]}, "list_of_orders": [{"order": "the ground state's order (spins opposed in half of the Ru–Ru pairs at 6.11 Å and all at 6.57 Å)", "energy_meV_per_magnetic_atom": -0.6}, {"order": "parallel spins", "energy_meV_per_magnetic_atom": 0}, {"order": "spins opposed in none of the Ru–Ru pairs at 6.11 Å and all at 6.57 Å", "energy_meV_per_magnetic_atom": 0.0}, {"order": "spins opposed in all of the Ru–Ru pairs at 6.11 Å and all at 6.57 Å", "energy_meV_per_magnetic_atom": 0.1}]}, "ground_state": {"method": "r²SCAN+rVV10", "program": "dft", "energy_above_hull_meV_per_atom": 0}, "notes_on_the_results": {"notes": ["By their coarse meshes of k-points, the list's energies can be several meV off.", "The lowest orders that were compared lie within 1 meV per magnetic atom of each other, so in this method the crystal would order only below about 10 K, if at all, unless other pairs of spins couple more strongly.", "The magnetic order is undecided, since the lowest states are too close to rank with confidence. One of them has a net moment of 2.0 μB per formula unit, and the values are for another. Spins are opposed in half of the Ru–Ru pairs at 6.11 Å and in all at 6.57 Å. The spins form alternating (1 1 −1) layers, 4.5 Å apart. With its spins parallel, the net moment is 2.00 μB per formula unit, which counts the spin outside the spheres too.", "This is the lowest state found from seven collinear starts. The list's distances and energies, per Ru, are from rougher runs with fewer k-points, on the structure relaxed from parallel spins. With the full k-points, and relaxed only where that promised a gain, this state lies 0.6 meV per Ru below parallel spins. Relaxing this order promised next to no gain, so its structure is the one to which the parallel start relaxed. The gap depends on the order: in r²SCAN+rVV10 and on the same k-points, another state, with a net moment of 2.0 μB per formula unit, has a gap that is 0.12 eV narrower. The list leaves out further states, from +0.2 up.", "The ground state leaves out spin–orbit coupling, which is strong on Ru, and can change or remove the moments, and with them the order and any gap."]}}